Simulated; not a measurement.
{"formula": "Ba2Mn2PO3F7", "space_group": "P2_1/c", "property": "electric field gradients and quadrupole couplings", "method": {"name": "r²SCAN+U (U = 1.7 eV on Mn)", "program": "dft", "known_error": "In our tests on 74 crystals, none a known magnet or with a U, 83 quadrupole couplings lay typically 10% from the measured ones, but small ones can be far off, and in four salts with nearly degenerate d orbitals Fe's Mössbauer splittings were mostly 1.6 to 3 times too large."}, "notes": ["The gradients are for atoms at rest. Vzz is the tensor's principal value of largest size. A coupling is the size of eQVzz/h, for the isotope's tabulated quadrupole moment Q (Stone, IAEA, INDC(NDS)-0833, 2021). A site's number counts its element's sites in the structure's order.", "The gradients are those of the magnetic state, whose order, uneven filling of the orbitals or slight distortion can give a site a gradient or an asymmetry that the structure's symmetry forbids. Where it makes a site's atoms differ, the largest is given. An NQR line leaves out the hyperfine field of that order, which would split it.", "The remaining notes are on the crystal's structure and ground state.", "In our tests on five chlorides and bromides, the gap in r²SCAN with a U was up to 1.5 eV too narrow. We have tested no fluoride, whose gap may be several eV too narrow.", "r²SCAN+U can choose the wrong magnetic order, or give one to a crystal that really has none."], "caution": "Some of these results are doubtful; see the notes after them.", "values": {"sites": {"Ba1": {"Vzz_1e21_V_per_m2": -5.71, "asymmetry": 0.57, "isotope": "137Ba", "quadrupole_coupling_size_MHz": 32.6, "highest_NQR_line_MHz": 17.1}, "Ba2": {"Vzz_1e21_V_per_m2": 12.9, "asymmetry": 0.34, "isotope": "137Ba", "quadrupole_coupling_size_MHz": 73.6, "highest_NQR_line_MHz": 37.5}, "Mn1": {"Vzz_1e21_V_per_m2": -3.25, "asymmetry": 0.75, "Vzz_axis": "towards a neighbouring F", "isotope": "55Mn", "quadrupole_coupling_size_MHz": 26.0, "highest_NQR_line_MHz": 7.15}, "Mn2": {"Vzz_1e21_V_per_m2": 3.03, "asymmetry": 0.89, "Vzz_axis": "at 90° to its shortest bond (to F)", "isotope": "55Mn", "quadrupole_coupling_size_MHz": 24.2, "highest_NQR_line_MHz": 6.51}, "P": {"Vzz_1e21_V_per_m2": 7.86, "asymmetry": 0.24}, "O1": {"Vzz_1e21_V_per_m2": 8.56, "asymmetry": 0.23, "isotope": "17O", "quadrupole_coupling_size_MHz": 5.3, "highest_NQR_line_MHz": 1.57}, "O2": {"Vzz_1e21_V_per_m2": 8.31, "asymmetry": 0.49, "isotope": "17O", "quadrupole_coupling_size_MHz": 5.14, "highest_NQR_line_MHz": 1.48}, "O3": {"Vzz_1e21_V_per_m2": 8.45, "asymmetry": 0.12, "isotope": "17O", "quadrupole_coupling_size_MHz": 5.23, "highest_NQR_line_MHz": 1.56}, "F1": {"Vzz_1e21_V_per_m2": 2.45, "asymmetry": 0.41}, "F2": {"Vzz_1e21_V_per_m2": 3.13, "asymmetry": 0.42}, "F3": {"Vzz_1e21_V_per_m2": 3.36, "asymmetry": 0.51}, "F4": {"Vzz_1e21_V_per_m2": 16.6, "asymmetry": 0.03}, "F5": {"Vzz_1e21_V_per_m2": 3.56, "asymmetry": 0.51}, "F6": {"Vzz_1e21_V_per_m2": 3.04, "asymmetry": 0.13}, "F7": {"Vzz_1e21_V_per_m2": 2.75, "asymmetry": 0.25}}}, "structure": {"cell": {"a": 12.29, "b": 7.579, "c": 9.83, "beta": 102.67}, "sites": [["Ba", "4e", 0.0872, 0.1132, 0.3443], ["Ba", "4e", 0.4107, 0.142, 0.1451], ["Mn", "4e", 0.1137, 0.635, 0.5214], ["Mn", "4e", 0.386, 0.6214, 0.0224], ["P", "4e", 0.2505, 0.6153, 0.2767], ["O", "4e", 0.1447, 0.6527, 0.1704], ["O", "4e", 0.2521, 0.6953, 0.4204], ["O", "4e", 0.3573, 0.6463, 0.2299], ["F", "4e", -0.0003, 0.1902, 0.596], ["F", "4e", 0.0273, 0.0602, 0.8822], ["F", "4e", 0.21, 0.038, 0.1592], ["F", "4e", 0.2476, 0.0917, 0.8057], ["F", "4e", 0.2897, 0.1041, 0.4928], ["F", "4e", 0.4773, 0.554, 0.8697], ["F", "4e", 0.5018, 0.1688, 0.9208]], "relaxed_in": "r²SCAN+U (U = 1.7 eV on Mn)", "starting_structure": "a calculated one from the Open Quantum Materials Database"}, "ground_state": {"method": "r²SCAN+U", "program": "dft", "energy_above_hull_meV_per_atom": 0, "magnetic_order": "antiferromagnetic"}, "notes_on_the_results": {"notes": ["By Löwdin's projections, Mn1's d orbitals hold 5.20 electrons, and dxy + dx²−y² − (dxz + dyz)/2 − dz² is −0.02, with z along the axis of Vzz; Mn2's d orbitals hold 5.20 electrons, and dxy + dx²−y² − (dxz + dyz)/2 − dz² is +0.02, with z along the axis of Vzz. These counts move charge from anions to cations, so they compare only between sites with like neighbours, and to about 0.03 electron. A positive imbalance makes Vzz more positive, but uneven p orbitals, which aren't counted, often outweigh it.", "Where the asymmetry is near 1, Vzz's sign and axis say little."]}, "run_times": {"this_property": ["r²SCAN+U single point with electric field gradients (60 atoms, 48 k-points, spin-polarised): 4.1 min on 16 vCPUs (AMD EPYC).", "r²SCAN+U single point (60 atoms, 48 k-points, spin-polarised): 6.5 min on 16 vCPUs (AMD EPYC).", "Together these used 2.8 vCPU-hours."]}}